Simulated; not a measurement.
{"subject": "Segregation of Sb to the coincidence interface of Mo(110) with β-Si3N4(0001)", "series": ["Guests at the coincidence interface of Mo(110) with β-Si3N4(0001), in which the guest changes", "Sb at the interfaces of Mo (bcc), in which the other material or the faces that meet changes"], "method": "Plane-wave PAW r²SCAN, at a cutoff of 510 eV, with no spin–orbit coupling, zero-point energy or entropy. The periodic cell has 202 sites and one guest for every 1.05 nm² of the interface, 7.7 Å from its images. Its size is fixed, and its second interface, whose atoms are held, is 13.0 Å away across the Mo. The learned potential PET-MAD proposed forms at the interface from 45 starts. r²SCAN relaxed 7 of those forms, mostly the likeliest to be lowest. The perfect crystal, in a cell of 128 sites, was searched likewise. The starts had the guest both on sites and in holes, and an atom that it replaces goes to the perfect crystal. A guest beside a vacancy wasn't tried, and a large one may lie lower there. Nor was it tried on the sites of the Si3N4 or inside that, where it may lie lower. Relaxations ran to 0.015 eV/Å, looser than the program's default, on 3 k-points with a Gaussian smearing of 0.25 eV. Each energy is a single point on 24 k-points, at a smearing of 0.15 eV, with a search for lower electronic states, extrapolated to no smearing. In those the program solves a few k-points and interpolates to the rest, which isn't its default, and the search's trials take a coarser mesh. The other cells' meshes are about as dense. The other methods are such single points on r²SCAN's lowest structures, scaled to their own volume of Mo: PBEsol (480 eV, lengths × 0.9932) and RPBE (480 eV, lengths × 1.008). Neighbours are an element's atoms up to 1.25 times as far as its nearest. A segregation energy is a form's energy less that of the guest's lowest form in the perfect crystal, so a negative one means that the interface binds it. Whether the guest would dissolve or precipitate isn't tested.", "known_errors": "In our tests on 6 cases at interfaces, twice the area moved the lowest segregation energy by 0.04 eV on average (8% of the mean size, and at most 0.11 eV), and the change in the work of separation by 0.07 eV on average (8% of the mean size, and at most 0.18 eV). Harder searches on other potentials found a form over 0.05 eV lower, in the bulk or at the interface, in none of 20 random cases, and on the faces in 4 of 20. None of those tests had a compound wire or SiO2. ", "lab_check": "Too few measurements could be compared to pass or fail our segregation energies at interfaces. Against the only one, a loosely measured enthalpy at Al's interface with Al₂O₃, r²SCAN bound the guest too weakly, by 57% of the measured size.", "clean_interface": {"method": "r²SCAN", "surface_cells_of_wire_and_partner": [15, 2], "angle_between_their_shortest_lattice_vectors_deg": 19.5, "wire_strain_percent": 0, "partner_principal_strains_percent": [3.6, 1.5], "wire_thickness_A": 13.0, "partner_thickness_A": 12.1, "wire_atoms_in_a_full_layer": 15, "wire_atoms_added_at_the_interface": 0, "wires_outer_layers": [{"atoms": 15, "spacing_from_the_partners_first_layer_A": 1.93}], "pairs_across_the_interface": {"Mo-N": {"shortest_A": 2.11, "within_2.7_A": {"pairs_per_nm2": 15.2, "mean_A": 2.3}}, "Mo-Si": {"shortest_A": 2.39, "within_3.18_A": {"pairs_per_nm2": 18.0, "mean_A": 2.68}}}, "work_of_separation_J_m2": 3.3, "parted_face": "The faces keep the interface's own arrangement or number of atoms, so they aren't both perfect.", "work_of_adhesion_against_a_perfect_face_J_m2": 3.16, "work_of_parting_one_layer_within_the_wire_J_m2": 5.85, "found_by": "learned potentials' searches over translations and the number of the wire's atoms, with the lowest forms relaxed in r²SCAN. The orientation and termination were chosen, and the interface was kept sharp."}, "in_the_perfect_crystal": [{"form": "in place of Mo", "r²SCAN": {"site_without_the_guest": {"neighbours": "14 Mo at a mean 2.91 Å", "Voronoi_volume_A3": 15.6}, "guest_to_neighbours_A": {"Mo": [2.79, 2.79, 2.79, 2.79, 2.8, 2.8, 2.8, 2.8, 3.15, 3.15, 3.15, 3.15, 3.15, 3.15]}, "guest_Voronoi_volume_A3": 16.5, "largest_move_of_the_host_A": 0.07, "guest_Bader_charge_e": -0.5}}], "at_the_interface": [{"form": "in place of Mo, 0.9 Å from the plane (the roomiest site)", "such_places_per_nm2": 0.95, "r²SCAN": {"site_without_the_guest": {"neighbours": "9 Mo at a mean 2.86 Å, 1 N at a mean 2.64 Å and 4 Si at a mean 3.57 Å", "Voronoi_volume_A3": 16.9}, "guest_to_neighbours_A": {"Mo": [2.7, 2.77, 2.77, 2.8, 2.8, 2.87, 3.12, 3.15, 3.23, 3.25], "N": [3.04, 3.36, 3.38, 3.77], "Si": [3.36, 3.66, 3.74, 4.05, 4.05]}, "guest_Voronoi_volume_A3": 18.5, "largest_move_of_the_host_A": 0.35, "guest_Bader_charge_e": -0.3, "segregation_energy_eV": -1.45}}, {"form": "in place of Mo, 0.9 Å from the plane", "such_places_per_nm2": 0.95, "r²SCAN": {"site_without_the_guest": {"neighbours": "1 N at a mean 2.41 Å, 10 Mo at a mean 2.90 Å and 1 Si at a mean 2.70 Å", "Voronoi_volume_A3": 15.9}, "guest_to_neighbours_A": {"Mo": [2.75, 2.78, 2.79, 2.81, 2.82, 2.85, 3.02, 3.04, 3.23, 3.24], "Si": [2.88], "N": [2.93, 3.29, 3.47, 3.66]}, "guest_Voronoi_volume_A3": 17.6, "largest_move_of_the_host_A": 0.43, "guest_Bader_charge_e": -0.33, "segregation_energy_eV": -0.55}}, {"form": "in place of Mo, 0.8 Å from the plane", "such_places_per_nm2": 0.95, "r²SCAN": {"site_without_the_guest": {"neighbours": "1 N at a mean 2.12 Å and 10 Mo at a mean 2.93 Å", "Voronoi_volume_A3": 15.9}, "guest_to_neighbours_A": {"N": [2.7, 3.2, 3.24], "Mo": [2.73, 2.76, 2.78, 2.78, 2.78, 2.84, 3.02, 3.13, 3.15, 3.21], "Si": [3.45, 3.5, 3.83, 3.99, 4.09]}, "guest_Voronoi_volume_A3": 17.5, "largest_move_of_the_host_A": 0.38, "guest_Bader_charge_e": -0.23, "segregation_energy_eV": -0.55}}, {"form": "in place of Mo, 1.2 Å from the plane", "such_places_per_nm2": 0.95, "r²SCAN": {"site_without_the_guest": {"neighbours": "1 Si at a mean 2.48 Å, 9 Mo at a mean 2.79 Å and 5 N at a mean 3.40 Å", "Voronoi_volume_A3": 15.3}, "guest_to_neighbours_A": {"Si": [2.53], "Mo": [2.73, 2.74, 2.74, 2.79, 2.87, 2.89, 3.04, 3.06, 3.17, 3.28], "N": [3.02, 3.2, 3.37, 3.43, 3.5]}, "guest_Voronoi_volume_A3": 17.0, "largest_move_of_the_host_A": 0.19, "guest_Bader_charge_e": -0.61, "segregation_energy_eV": -0.39}}, {"form": "in place of Mo, 1.1 Å from the plane", "such_places_per_nm2": 0.95, "r²SCAN": {"site_without_the_guest": {"neighbours": "1 Si at a mean 2.39 Å, 1 N at a mean 2.48 Å and 10 Mo at a mean 2.86 Å", "Voronoi_volume_A3": 15.3}, "guest_to_neighbours_A": {"Si": [2.53], "Mo": [2.67, 2.68, 2.79, 2.82, 2.82, 2.87, 2.93, 3.09, 3.13], "N": [2.89, 3.6, 3.6]}, "guest_Voronoi_volume_A3": 17.1, "largest_move_of_the_host_A": 0.29, "guest_Bader_charge_e": -0.48, "segregation_energy_eV": -0.31}}, {"form": "in place of Mo, 0.9 Å from the plane", "such_places_per_nm2": 0.95, "r²SCAN": {"site_without_the_guest": {"neighbours": "1 N at a mean 2.32 Å, 9 Mo at a mean 2.86 Å and 2 Si at a mean 3.04 Å", "Voronoi_volume_A3": 15.6}, "guest_to_neighbours_A": {"Mo": [2.75, 2.77, 2.78, 2.79, 2.79, 2.82, 3.05, 3.07, 3.26, 3.34], "N": [2.79], "Si": [3.0, 3.52]}, "guest_Voronoi_volume_A3": 17.6, "largest_move_of_the_host_A": 0.37, "guest_Bader_charge_e": -0.29, "segregation_energy_eV": -0.25}}, {"form": "in place of Mo, 0.8 Å from the plane (the tightest site)", "such_places_per_nm2": 0.95, "r²SCAN": {"site_without_the_guest": {"Voronoi_volume_A3": 13.9}, "guest_off_that_site_A": 0.33, "guest_to_neighbours_A": {"Mo": [2.7, 2.71, 2.71, 2.76, 2.77, 2.79, 3.0, 3.02, 3.16], "Si": [2.76, 3.29], "N": [2.86, 3.09]}, "guest_Voronoi_volume_A3": 16.9, "largest_move_of_the_host_A": 0.89, "guest_Bader_charge_e": -0.3, "segregation_energy_eV": 0.48}}], "lowest_form": {"segregation_energy_eV": {"r²SCAN": -1.45, "PBEsol": -1.32, "RPBE": -1.41}, "agreement": "The methods agree on the sign. In r²SCAN, PBEsol and RPBE the interface binds the guest. They span 0.13 eV, or 9% of the largest."}, "cohesion": {"method": "The cell is parted between its two materials by 13 Å of vacuum, with a dipole correction, and relaxed. The change in the work of separation is the guest's energy on the faces less that in its lowest form at the interface (Rice and Wang's measure), so a positive one strengthens it and a negative one embrittles it. This is ideal brittle parting, with no plasticity, and it matters only as far as the guest gathers there. r²SCAN relaxed 4 of the potential's forms on the faces. The two materials stay joined at the cell's second interface.", "lab_check": "This sort missed its lab check, of the sign of a guest's effect on adhesion. With the guest in the lowest form that counted on either face, r²SCAN (in some cases r²SCAN+rVV10) had the right sign in 12 of 13 cases where it lowers a measured adhesion, and in 6 of 11 where it raises one (3 of 11 before we found values on oxides' faces unsound, and stopped counting them). With the guest kept on the wire's face those were 9 of 13 and 9 of 11. Most of the measurements are loose, and a bare face can be far more reactive than a real one.", "doubts": ["Some of these results are doubtful; see the notes after them."], "with_the_guest_on_the_face_of_the_wire": {"form": "in place of Mo, 0.5 Å beyond the outermost plane of the face of Mo", "r²SCAN": {"site_without_the_guest": {"neighbours": "10 Mo at a mean 2.87 Å"}, "guest_off_that_site_A": 0.47, "guest_to_neighbours_A": {"Mo": [2.86, 2.86, 2.87, 2.87, 3.05, 3.05, 3.15, 3.15, 3.41, 3.42]}, "largest_move_of_the_host_A": 0.12, "guest_Bader_charge_e": -0.55, "change_in_work_function_eV": -0.02, "segregation_energy_eV": -2.84}, "change_in_work_of_separation_eV_per_guest": {"r²SCAN": -1.39, "PBEsol": -1.42, "RPBE": -1.28}}, "with_the_guest_on_the_face_of_the_other_material": {"form": "added, 0.8 Å beyond the outermost plane of the face of Si3N4", "r²SCAN": {"guest_to_neighbours_A": {"N": [2.15, 2.18], "Si": [2.72, 3.28, 3.3]}, "largest_move_of_the_host_A": 0.53, "guest_Bader_charge_e": 1.08, "change_in_work_function_eV": -0.73}}, "notes_on_the_results": {"doubts": ["So its faces are metastable, and the value of a guest that disturbs them is unsure by up to about 0.9 eV.", "The bare Si3N4 is rough and soft. "]}}, "structure": {"about": "The lowest form at the interface, relaxed in r²SCAN, in Å, from the guest outwards. The interface is normal to z.", "cell": [[0.0, 7.718, 0.0], [-13.643, 0.0, 0.0], [-1.589, -1.195, 25.086]], "atoms": "Sb 0.00 0.00 0.00; Mo -2.69 0.09 -0.19; Mo 0.88 -2.63 -0.07; Mo 2.77 -0.03 0.01; Mo -0.95 2.62 -0.24; Mo -0.93 -1.26 -2.32; Mo 0.92 1.36 -2.36; N 2.27 0.09 2.03; Mo -1.83 -2.53 -0.04; Mo 1.81 -1.21 -2.27; Mo 1.84 2.65 -0.18; Mo -1.83 1.35 -2.32; N -2.56 0.16 2.16; Si 0.14 2.75 1.94; N -0.21 -0.90 3.25; Si -1.32 0.43 3.38; Si 1.56 -0.74 3.32; N -0.40 -3.28 1.80; N -0.37 1.89 3.37; N 1.92 2.83 2.05; Si -3.20 -1.48 1.98; Si 3.16 1.55 2.01; Si -0.90 -2.52 3.29; Mo 3.66 -2.47 -0.12; Si -3.86 1.28 1.85; Mo -3.68 -1.20 -2.26; Mo 3.64 1.35 -2.26; Mo -3.60 2.70 -0.09; Mo -0.01 0.08 -4.52; Mo -0.02 3.94 -2.32; Si 2.57 -3.25 1.99; N 2.18 -2.37 3.42; N -2.65 -2.33 3.38; Mo -2.77 -3.73 -2.28; N 2.02 0.08 4.80; Mo 4.53 -1.19 -2.31; Mo 0.92 -2.50 -4.52; Mo 2.73 0.08 -4.52; Mo -2.75 0.09 -4.51; Mo -4.60 1.40 -2.22; Mo 2.74 3.93 -2.28; Mo -4.64 -2.58 0.12; Mo -0.93 2.67 -4.53; Mo 4.58 2.76 0.03; N -4.91 -1.21 1.76; N -2.32 0.48 4.82; Mo 5.41 0.16 0.05; Mo -5.42 0.14 0.05; Mo -1.83 -2.48 -4.52; Si 0.25 2.71 4.80; Mo 1.82 2.66 -4.51; N 4.15 1.52 3.43; N -0.46 -3.40 4.74; N 4.31 -3.52 1.85; N -4.57 1.60 3.38; Si 3.08 1.48 4.82; N 2.01 2.88 4.80; N -4.89 3.54 1.51; N -0.28 -0.95 6.20; Mo 3.64 -2.47 -4.50; Si -4.08 0.66 4.76; Mo -3.64 2.67 -4.49; Si -1.33 0.47 6.24; Si 2.72 -3.23 4.82; Si 1.49 -0.77 6.22; Si -3.75 -2.37 4.72; N -0.27 1.88 6.24; N 6.43 0.35 1.89; Si -1.00 -2.56 6.17; N -4.81 -0.95 4.67; Mo 6.32 -2.44 -0.23; Mo 6.33 1.37 -2.18; Si 5.88 1.28 3.27; Mo -6.37 -1.18 -2.23; Mo -4.56 -2.47 -4.49; Mo -0.91 -1.21 -6.74; Mo 4.55 2.67 -4.47; Mo 0.91 1.38 -6.73; Mo -6.36 2.79 0.15; Si -5.36 3.14 3.19; N 2.24 -2.36 6.25; Si -6.66 -1.33 1.89; Mo -5.46 0.11 -4.47; Mo 5.47 0.10 -4.47; Mo 5.44 3.90 -2.30; Mo 1.83 -1.21 -6.73; Mo -5.48 3.93 -2.24; Mo -1.82 1.38 -6.74; Si 5.40 -3.44 3.23; N -2.78 -2.42 6.18; N 4.48 -3.40 4.74; N 6.48 -2.07 3.37; N 4.07 1.46 6.26; N -4.85 -3.75 4.67; Mo -3.64 -1.17 -6.72; Mo 3.64 1.39 -6.69; N 6.53 2.91 3.10; Mo 0.01 3.94 -6.72; N -4.59 1.50 6.20; N 2.00 0.07 7.66; N 6.35 0.45 4.74; N -2.33 0.51 7.67; Si 0.26 2.73 7.68; Mo 6.37 -2.47 -4.49; Si -6.58 -1.17 4.75; Mo 4.57 -1.20 -6.71; Mo -6.36 2.67 -4.48; Mo -4.55 1.40 -6.72; Mo 2.73 3.96 -6.74; Mo -2.74 3.96 -6.74; N -0.50 -3.40 7.61; Si 3.07 1.48 7.70; N 2.02 2.90 7.71; Si 5.83 1.28 6.18; Si -5.34 3.10 6.13; Si -4.11 0.64 7.66; Si 2.74 -3.21 7.68; Si -3.77 -2.39 7.61; Si 5.49 -3.40 6.16; Mo 0.00 0.05 -8.94; N -4.81 -0.97 7.63; N -0.29 -0.92 9.11; Si -1.33 0.51 9.09; Si 1.49 -0.76 9.10; Mo 2.77 0.06 -8.87; Mo -6.35 -1.18 -6.71; N -0.26 1.91 9.13; Mo 6.37 1.39 -6.70; Mo -0.90 2.65 -8.98; Si -1.01 -2.52 9.02; Mo -2.73 0.11 -9.02; Mo 0.93 -2.51 -9.04; Mo -1.82 -2.47 -8.92; N 4.50 -3.38 7.62; Mo 1.84 2.68 -8.93; Mo -5.45 3.97 -6.71; Mo 5.47 3.97 -6.73; N -7.09 -2.00 6.19; N 2.23 -2.36 9.12; N -2.77 -2.40 9.03; N -4.83 -3.81 7.59; N -7.10 2.90 6.12; N 6.31 0.42 7.62; Mo -3.63 2.68 -8.95; Mo 3.67 -2.46 -9.01; N 4.06 1.47 9.13; Si -6.57 -1.17 7.64; N -4.62 1.46 9.12; Mo -4.54 -2.41 -8.96; Mo 4.58 2.75 -8.90; Mo 5.49 0.10 -8.89; Mo -5.44 0.15 -8.94; N 2.03 0.11 10.49; N -2.37 0.55 10.51; Si 5.82 1.26 9.06; Si -5.35 3.06 9.03; Si 0.24 2.77 10.58; N -0.44 -3.35 10.42; Mo 0.86 1.19 -10.94; Si 5.49 -3.42 9.05; Si 3.10 1.49 10.62; Mo 6.38 -2.42 -8.94; N 2.01 2.89 10.72; Mo -1.04 -1.28 -11.22; Si 2.69 -3.21 10.60; Si -3.74 -2.40 10.50; Si -4.14 0.62 10.61; Mo -1.80 1.47 -11.19; Mo 1.95 -1.16 -11.21; Mo 3.66 1.41 -10.88; N -7.07 -2.04 9.08; N -4.81 -1.00 10.60; Mo 7.27 2.70 -8.94; N -7.11 2.87 9.06; N 4.45 -3.40 10.48; Mo -3.70 -1.20 -11.22; Mo 0.05 3.99 -11.19; N -0.24 -0.83 11.98; Si -1.40 0.64 11.93; Mo -2.65 3.93 -11.07; Si 1.55 -0.64 11.97; Si -0.96 -2.48 11.81; N -4.77 -3.83 10.45; Mo -4.52 1.51 -11.21; N -0.40 2.08 12.02; Mo 2.67 3.74 -11.32; Mo 4.66 -1.21 -11.25; N -2.66 -2.33 11.81; N 2.09 -2.31 11.97; Si -6.57 -1.24 10.57; N -7.31 0.35 10.45; N 4.18 1.49 12.01; Mo 6.34 1.47 -11.13; Mo -5.51 4.03 -11.01; N -4.66 1.39 12.13; Mo 5.41 3.95 -11.24; Si 5.92 1.20 11.89; Mo 7.29 -0.95 -11.15; Si -5.34 3.11 11.90; Si 5.47 -3.51 11.88; N -7.00 -2.19 11.96; N -7.07 2.83 11.82"}, "run_times": ["relaxations with the learned potential PET-MAD, which propose the guest's sites, 3 runs (128 to 202 atoms): 89 to 301 s each on 16 vCPUs (Intel Xeon).", "r²SCAN relaxation, 14 runs (128 to 202 atoms): 151 to 732 s each on 8 vCPUs (AMD EPYC, AMD EPYC 9755, Intel Xeon).", "r²SCAN single point, with a search for lower electronic states, in the DFT code, 2 runs (128 to 202 atoms): 35 to 65 s each on one H200.", "r²SCAN single point, with a search for lower electronic states, in the DFT code, 13 runs (128 to 203 atoms): 35 to 112 s each on one H100.", "PBEsol stresses of the perfect crystal, for its lattice, in the DFT code (1 atoms): 5 s on 16 vCPUs (AMD EPYC).", "PBEsol single point, with a search for lower electronic states, in the DFT code, 2 runs (128 atoms): 269 to 432 s each on 16 vCPUs (AMD EPYC).", "RPBE stresses of the perfect crystal, for its lattice, in the DFT code (1 atoms): 4 s on 16 vCPUs (AMD EPYC).", "RPBE single point, with a search for lower electronic states, in the DFT code, 2 runs (128 atoms): 164 to 274 s each on 16 vCPUs (AMD EPYC, Intel Xeon).", "PBEsol single point, with a search for lower electronic states, in the DFT code, 5 runs (202 to 203 atoms): 24 to 39 s each on one H100.", "RPBE single point, with a search for lower electronic states, in the DFT code, 3 runs (202 to 203 atoms): 27 to 41 s each on one H100.", "RPBE single point, with a search for lower electronic states, in the DFT code, 2 runs (202 atoms): 27 to 33 s each on one H200.", "r²SCAN relaxation (202 atoms): 18 s on one H200.", "r²SCAN relaxation, 4 runs (202 to 203 atoms): 287 to 636 s each on 16 vCPUs (AMD EPYC, Intel Xeon 6975P-C).", "r²SCAN relaxation, 4 runs (202 to 203 atoms): 18 to 29 s each on one H100."]}